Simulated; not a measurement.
{"formula": "CsH2TeCl8", "space_group": "P-1", "property": "Bader charges", "method": {"name": "r²SCAN+rVV10, with Bader's analysis of the density", "program": "our DFT code", "known_error": "In our tests on over 100 crystals, our DFT code's and VASP's mean charges of an element differed by 0.01 e in the median, and by about 0.3 e at most, in perchlorates, where our DFT code's match a calculation with all the electrons."}, "notes": ["Sites are numbered by element in the order of the structure's list, and are given only where an element's atoms differ by 0.05 e or more.", "A Bader charge is not an oxidation state: in a salt it's usually smaller, and in an alloy it also counts how the atoms share the space.", "Our own script averages the atoms' charges, and gives any maximum of the density on a bond between two like atoms of a non-metal or metalloid to those atoms.", "Electrons between the atoms, as in an electride, count as an atom's unless the density has a maximum there.", "The values leave out spin–orbit coupling."], "caution": "The crystal's structure or ground state is in some doubt; see the notes after the results.", "values": {"mean_charges_e": {"Cs": 0.89, "H": 0.36, "Te": 2.03, "Cl": -0.45}, "charges_of_unlike_sites_e": {"Cl1": -0.49, "Cl2": -0.47, "Cl3": -0.48, "Cl4": -0.38}, "mean_basin_volumes_Å3": {"Cs": 36.5, "H": 3.8, "Te": 15.0, "Cl": 31.1}}, "structure": {"cell": {"a": 6.29, "b": 6.414, "c": 8.906, "alpha": 60.53, "beta": 91.04, "gamma": 81.47}, "sites": [["Cs", "1a", 0, 0, 0], ["H", "2i", 0.6061, 0.5414, 0.2716], ["Te", "1b", 0, 0, 0.5], ["Cl", "2i", 0.1032, 0.3151, 0.2264], ["Cl", "2i", 0.311, 0.0149, 0.6607], ["Cl", "2i", 0.223, 0.6842, 0.4578], ["Cl", "2i", 0.4538, 0.3259, 0.894]], "relaxed_in": "r²SCAN+rVV10", "starting_structure": "a calculated one from the Alexandria database"}, "ground_state": {"method": "r²SCAN+rVV10", "program": "our DFT code", "energy_above_hull_meV_per_atom": 31, "magnetic_order": "none"}, "notes_on_the_results": {"notes": ["The remaining notes are on the crystal's structure and ground state.", "The crystal's relaxation moved far from the starting structure.", "The crystal's strongest bonds, judged by their lengths, formed layers before its relaxation, and now form a three-dimensional network.", "The ground state's Fermi level lies about 0.2 eV above a gap of about 0.9 eV, with 1 electron between them for every 12 atoms, and about 0.1 eV below a gap of about 3.2 eV, with 1 hole between them for every 12 atoms.", "By the formula's charges, its Te has a partly filled s shell, so in the real crystal those ions may split into two valences and open a gap. In our tests BaBiO₃, SrBiO₃ and BiO₂ were metals with one Bi site, but had gaps in lower forms with two."]}, "run_times": {"this_property": ["Our DFT code, r²SCAN+rVV10 single point with Bader charges (12 atoms, 288 k-points): 43 s on 16 vCPUs (Intel Xeon)."]}}